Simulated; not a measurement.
{"series": "on α-cristobalite SiO₂(101) with 4.9 NH₂ per nm²: MCl₄ binds at N–H and loses Cl as HCl", "what_changes": "the central atom M", "about": "These values are gathered from the members' own records, and the series may have further members that aren't given here. A pair of members is compared in the methods that have both. The methods disagree on it if two put it in opposite orders, each by more than any stated margin, and it's otherwise too close to tell if one is within that margin. Signs are counted likewise. A percentage is null where the mean size is within the margin. Agreement between methods doesn't show that they're right.", "quantities": [{"quantity": "the barrier from the lowest earlier minimum on the surface to the saddle, in eV", "methods_and_checks": ["Plane-wave PAW DFT on slabs in VASP 6.6.1, with no zero-point terms. A learned potential proposed the structures, r²SCAN+rVV10 converged them, and any other method is a single point on those. This sort of step missed our check against measurements. Against 4 measured apparent activation energies, of silanes with silica's OH and of water with Al–CH₃, with zero-point terms added, r²SCAN+rVV10 was off by 0.27 eV on average (31% of their mean size), and too low in 2. On the same structures the error was 0.26 eV (30%) in HSE06-D3(BJ), 0.28 eV (33%) in rev-vdW-DF2, 0.48 eV (56%) in RPBE. Of 5 differences over 0.3 eV between those cases, r²SCAN+rVV10 had the right sign in 3, and was off by 0.45 eV (55%) on average. One reference was measured in supercritical CO₂, and one is our slope through two measured rates. No barrier of a metal precursor, or on a nitride, was checked. As a rough test of energies, one molecule's ligand exchanges in r²SCAN+rVV10 released this share of a whole cycle's measured heat, which includes the film's condensation: 72% for Al₂O₃. These checks, and any counts of repeated searches, are from calculations in our DFT code, another code. On our DFT code's structures for 81 cases, VASP's barriers and energies differed from that code's by a mean 0.016 eV in r²SCAN+rVV10 (1.4% of their mean size), by 0.009 eV or less in HSE06-D3(BJ) and RPBE (under 1%), and by 0.031 eV in rev-vdW-DF2 (3%). In the 38 quickest of 64 cases that were repeated whole, r²SCAN+rVV10's values differed by a median 0.013 eV (1%). But three of those searches ended with another path or site, and had values up to fourfold, or 1.5 eV, apart. RPBE has no dispersion term, so can put a state that dispersion binds, as it does a large adsorbed molecule, far too high. The methods' agreement is therefore also counted without it. A value “on a cluster” is a hybrid's on the slab, corrected to the named method on a cluster that is cut from it, and so isn't independent of that hybrid's."], "agreement": {"margin": 0.03, "all methods but CCSD(T) on a cluster and RPBE and ωB97M-V on a cluster": {"on_each_pair's_order": {"agree": 1, "disagree": 0}}, "all methods": {"on_each_pair's_order": {"agree": 1, "disagree": 0}}, "HSE06-D3(BJ) against r²SCAN+rVV10": {"on_each_pair's_order": {"agree": 1, "disagree": 0}, "mean_difference": 0.02, "mean_absolute_difference_as_percent_of_the_mean_size": 2.9}, "rev-vdW-DF2 against r²SCAN+rVV10": {"on_each_pair's_order": {"agree": 1, "disagree": 0}, "mean_difference": -0.015, "mean_absolute_difference_as_percent_of_the_mean_size": 2.1}, "RPBE against r²SCAN+rVV10": {"on_each_pair's_order": {"agree": 1, "disagree": 0}, "mean_difference": -0.01, "mean_absolute_difference_as_percent_of_the_mean_size": 1.4}, "ωB97M-V on a cluster against r²SCAN+rVV10": {"on_each_pair's_order": {"agree": 1, "disagree": 0}, "mean_difference": 0.09, "mean_absolute_difference_as_percent_of_the_mean_size": 12.9}}}, {"quantity": "the largest rise on the whole way from the reactants to the products, any desorption included, in eV", "methods_and_checks": ["Plane-wave PAW DFT on slabs in VASP 6.6.1, with no zero-point terms. A learned potential proposed the structures, r²SCAN+rVV10 converged them, and any other method is a single point on those. This sort of step missed our check against measurements. Against 4 measured apparent activation energies, of silanes with silica's OH and of water with Al–CH₃, with zero-point terms added, r²SCAN+rVV10 was off by 0.27 eV on average (31% of their mean size), and too low in 2. On the same structures the error was 0.26 eV (30%) in HSE06-D3(BJ), 0.28 eV (33%) in rev-vdW-DF2, 0.48 eV (56%) in RPBE. Of 5 differences over 0.3 eV between those cases, r²SCAN+rVV10 had the right sign in 3, and was off by 0.45 eV (55%) on average. One reference was measured in supercritical CO₂, and one is our slope through two measured rates. No barrier of a metal precursor, or on a nitride, was checked. As a rough test of energies, one molecule's ligand exchanges in r²SCAN+rVV10 released this share of a whole cycle's measured heat, which includes the film's condensation: 72% for Al₂O₃. These checks, and any counts of repeated searches, are from calculations in our DFT code, another code. On our DFT code's structures for 81 cases, VASP's barriers and energies differed from that code's by a mean 0.016 eV in r²SCAN+rVV10 (1.4% of their mean size), by 0.009 eV or less in HSE06-D3(BJ) and RPBE (under 1%), and by 0.031 eV in rev-vdW-DF2 (3%). In the 38 quickest of 64 cases that were repeated whole, r²SCAN+rVV10's values differed by a median 0.013 eV (1%). But three of those searches ended with another path or site, and had values up to fourfold, or 1.5 eV, apart. RPBE has no dispersion term, so can put a state that dispersion binds, as it does a large adsorbed molecule, far too high. The methods' agreement is therefore also counted without it. A value “on a cluster” is a hybrid's on the slab, corrected to the named method on a cluster that is cut from it, and so isn't independent of that hybrid's."], "agreement": {"margin": 0.03, "all methods but CCSD(T) on a cluster and RPBE and ωB97M-V on a cluster": {"on_each_pair's_order": {"agree": 1, "disagree": 0}}, "all methods": {"on_each_pair's_order": {"agree": 1, "disagree": 0}}, "HSE06-D3(BJ) against r²SCAN+rVV10": {"on_each_pair's_order": {"agree": 1, "disagree": 0}, "mean_difference": -0.015, "mean_absolute_difference_as_percent_of_the_mean_size": 1.7}, "rev-vdW-DF2 against r²SCAN+rVV10": {"on_each_pair's_order": {"agree": 1, "disagree": 0}, "mean_difference": -0.02, "mean_absolute_difference_as_percent_of_the_mean_size": 4.6}, "RPBE against r²SCAN+rVV10": {"on_each_pair's_order": {"agree": 1, "disagree": 0}, "mean_difference": 0.16, "mean_absolute_difference_as_percent_of_the_mean_size": 52.0}, "ωB97M-V on a cluster against r²SCAN+rVV10": {"on_each_pair's_order": {"agree": 1, "disagree": 0}, "mean_difference": -0.035, "mean_absolute_difference_as_percent_of_the_mean_size": 4.0}}}, {"quantity": "the saddle's energy from the gas, in eV", "methods_and_checks": ["Plane-wave PAW DFT on slabs in VASP 6.6.1, with no zero-point terms. A learned potential proposed the structures, r²SCAN+rVV10 converged them, and any other method is a single point on those. This sort of step missed our check against measurements. Against 4 measured apparent activation energies, of silanes with silica's OH and of water with Al–CH₃, with zero-point terms added, r²SCAN+rVV10 was off by 0.27 eV on average (31% of their mean size), and too low in 2. On the same structures the error was 0.26 eV (30%) in HSE06-D3(BJ), 0.28 eV (33%) in rev-vdW-DF2, 0.48 eV (56%) in RPBE. Of 5 differences over 0.3 eV between those cases, r²SCAN+rVV10 had the right sign in 3, and was off by 0.45 eV (55%) on average. One reference was measured in supercritical CO₂, and one is our slope through two measured rates. No barrier of a metal precursor, or on a nitride, was checked. As a rough test of energies, one molecule's ligand exchanges in r²SCAN+rVV10 released this share of a whole cycle's measured heat, which includes the film's condensation: 72% for Al₂O₃. These checks, and any counts of repeated searches, are from calculations in our DFT code, another code. On our DFT code's structures for 81 cases, VASP's barriers and energies differed from that code's by a mean 0.016 eV in r²SCAN+rVV10 (1.4% of their mean size), by 0.009 eV or less in HSE06-D3(BJ) and RPBE (under 1%), and by 0.031 eV in rev-vdW-DF2 (3%). In the 38 quickest of 64 cases that were repeated whole, r²SCAN+rVV10's values differed by a median 0.013 eV (1%). But three of those searches ended with another path or site, and had values up to fourfold, or 1.5 eV, apart. RPBE has no dispersion term, so can put a state that dispersion binds, as it does a large adsorbed molecule, far too high. The methods' agreement is therefore also counted without it. A value “on a cluster” is a hybrid's on the slab, corrected to the named method on a cluster that is cut from it, and so isn't independent of that hybrid's."], "agreement": {"margin": 0.03, "all methods but CCSD(T) on a cluster and RPBE and ωB97M-V on a cluster": {"on_each_pair's_order": {"agree": 1, "disagree": 0}}, "all methods": {"on_each_pair's_order": {"agree": 0, "disagree": 1}}, "HSE06-D3(BJ) against r²SCAN+rVV10": {"on_each_pair's_order": {"agree": 1, "disagree": 0}, "mean_difference": -0.075, "mean_absolute_difference_as_percent_of_the_mean_size": 20.5}, "rev-vdW-DF2 against r²SCAN+rVV10": {"on_each_pair's_order": {"agree": 1, "disagree": 0}, "mean_difference": 0.105, "mean_absolute_difference_as_percent_of_the_mean_size": 28.8}, "RPBE against r²SCAN+rVV10": {"on_each_pair's_order": {"agree": 0, "disagree": 1}, "mean_difference": 1.37, "mean_absolute_difference_as_percent_of_the_mean_size": 375.3}, "ωB97M-V on a cluster against r²SCAN+rVV10": {"on_each_pair's_order": {"agree": 1, "disagree": 0}, "mean_difference": -0.02, "mean_absolute_difference_as_percent_of_the_mean_size": 5.5}}}, {"quantity": "the adsorption energy, in eV"}, {"quantity": "the reaction energy, in eV", "methods_and_checks": ["Plane-wave PAW DFT on slabs in VASP 6.6.1, with no zero-point terms. A learned potential proposed the structures, r²SCAN+rVV10 converged them, and any other method is a single point on those. This sort of step missed our check against measurements. Against 4 measured apparent activation energies, of silanes with silica's OH and of water with Al–CH₃, with zero-point terms added, r²SCAN+rVV10 was off by 0.27 eV on average (31% of their mean size), and too low in 2. On the same structures the error was 0.26 eV (30%) in HSE06-D3(BJ), 0.28 eV (33%) in rev-vdW-DF2, 0.48 eV (56%) in RPBE. Of 5 differences over 0.3 eV between those cases, r²SCAN+rVV10 had the right sign in 3, and was off by 0.45 eV (55%) on average. One reference was measured in supercritical CO₂, and one is our slope through two measured rates. No barrier of a metal precursor, or on a nitride, was checked. As a rough test of energies, one molecule's ligand exchanges in r²SCAN+rVV10 released this share of a whole cycle's measured heat, which includes the film's condensation: 72% for Al₂O₃. These checks, and any counts of repeated searches, are from calculations in our DFT code, another code. On our DFT code's structures for 81 cases, VASP's barriers and energies differed from that code's by a mean 0.016 eV in r²SCAN+rVV10 (1.4% of their mean size), by 0.009 eV or less in HSE06-D3(BJ) and RPBE (under 1%), and by 0.031 eV in rev-vdW-DF2 (3%). In the 38 quickest of 64 cases that were repeated whole, r²SCAN+rVV10's values differed by a median 0.013 eV (1%). But three of those searches ended with another path or site, and had values up to fourfold, or 1.5 eV, apart. RPBE has no dispersion term, so can put a state that dispersion binds, as it does a large adsorbed molecule, far too high. The methods' agreement is therefore also counted without it. A value “on a cluster” is a hybrid's on the slab, corrected to the named method on a cluster that is cut from it, and so isn't independent of that hybrid's."], "agreement": {"margin": 0.03, "all methods but RPBE and ωB97M-V on a cluster": {"on_each_pair's_order": {"agree": 0, "disagree": 0, "too_close_to_tell": 1}}, "all methods": {"on_each_pair's_order": {"agree": 0, "disagree": 1}}, "HSE06-D3(BJ) against r²SCAN+rVV10": {"on_each_pair's_order": {"agree": 1, "disagree": 0}, "mean_difference": -0.11, "mean_absolute_difference_as_percent_of_the_mean_size": 44.0}, "rev-vdW-DF2 against r²SCAN+rVV10": {"on_each_pair's_order": {"agree": 0, "disagree": 0, "too_close_to_tell": 1}, "mean_difference": 0.095, "mean_absolute_difference_as_percent_of_the_mean_size": 38.0}, "RPBE against r²SCAN+rVV10": {"on_each_pair's_order": {"agree": 0, "disagree": 1}, "mean_difference": 0.835, "mean_absolute_difference_as_percent_of_the_mean_size": 334.0}}}]}